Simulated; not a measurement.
{"formula": "MgPtCuZn", "space_group": "I-4m2", "property": "Bader charges", "method": {"name": "r²SCAN, with Bader's analysis of the density", "program": "our DFT code", "known_error": "In our tests on over 100 crystals, our DFT code's and VASP's mean charges of an element differed by 0.01 e in the median, and by about 0.3 e at most, in perchlorates, where our DFT code's match a calculation with all the electrons."}, "notes": ["A Bader charge is not an oxidation state: in a salt it's usually smaller, and in an alloy it also counts how the atoms share the space.", "Our own script averages the atoms' charges, and gives any maximum of the density on a bond between two like atoms of a non-metal or metalloid to those atoms.", "Electrons between the atoms, as in an electride, count as an atom's unless the density has a maximum there.", "The values leave out spin–orbit coupling."], "values": {"mean_charges_e": {"Mg": 1.61, "Pt": -1.59, "Cu": -0.18, "Zn": 0.16}, "mean_basin_volumes_Å3": {"Mg": 5.1, "Pt": 24.1, "Cu": 14.2, "Zn": 13.4}}, "structure": {"cell": {"a": 3.928, "c": 7.365}, "sites": [["Mg", "2a", 0, 0, 0], ["Pt", "2c", 0, 0.5, 0.25], ["Cu", "2d", 0, 0.5, 0.75], ["Zn", "2b", 0, 0, 0.5]], "relaxed_in": "r²SCAN", "starting_structure": "a calculated one from the Alexandria database"}, "ground_state": {"method": "r²SCAN", "program": "our DFT code", "energy_above_hull_meV_per_atom": 55, "magnetic_order": "none"}, "run_times": {"this_property": ["Our DFT code, r²SCAN single point with Bader charges (4 atoms, 3,888 k-points): 29 s on 4 vCPUs (AMD EPYC)."]}}